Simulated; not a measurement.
{"formula": "Ba3SiO5", "space_group": "P-43m", "property": "second-order optical susceptibility", "method": {"name": "r²SCAN perturbation theory to third order, for the electrons at low frequency with the ions held", "program": "The DFT code, with our own scripts for the figures over directions", "known_error": "In our tests on 17 crystals with gaps over 1.5 eV in r²SCAN, a main entry was typically 15% from the one measured with infrared light and at worst 3 times it, in NaNO₂, and small entries were far rougher."}, "notes": ["The response has local fields but no excitons, and keeps r²SCAN's own gap, which is about 3.5 eV on its k-mesh, though a mesh can miss the band edges.", "d is half of χ⁽²⁾, in Voigt's notation with x, y and z along a, b and c. Symmetry, and Kleinman's at low frequency, gives the entries that aren't listed, and all change sign in the inverted crystal.", "A powder's d is Kurtz and Perry's root mean square over orientations, which ignores phase matching. The largest d is a size, without its sign.", "Miller's ratio is the powder's d over the cube of the mean linear susceptibility.", "A direction in square brackets is a lattice vector's.", "The remaining notes are on the crystal's structure and ground state.", "The gap in r²SCAN is typically 20 to 30% too narrow, by our tests."], "values": {"powder_d_pm_per_V": 4.34, "largest_d_with_pump_and_harmonic_polarised_alike_pm_per_V": 5.93, "light_polarised_for_that_d": "along [111]", "d_pm_per_V": {"d14": 5.13}, "refractive_index": 1.82, "miller_ratio_pm_per_V": 0.351}, "structure": {"cell": {"a": 5.488}, "sites": [["Ba", "3c", 0, 0.5, 0.5], ["Si", "1a", 0, 0, 0], ["O", "1b", 0.5, 0.5, 0.5], ["O", "4e", 0.173, 0.173, 0.173]], "relaxed_in": "r²SCAN", "starting_structure": "a calculated one from the Open Quantum Materials Database"}, "ground_state": {"method": "r²SCAN", "program": "dft", "energy_above_hull_meV_per_atom": 89, "magnetic_order": "none"}, "notes_on_the_results": {"notes": ["The remaining notes are on the crystal's structure and ground state.", "The crystal lies 89 meV per atom above another structure of this formula, a measured one (COD 2106454) in space group I4/mcm."]}, "run_times": {"this_property": ["r²SCAN DFPT Raman tensors and χ⁽²⁾ with their ground state (9 atoms, 3×3×3 k-mesh, 4×4×4 k-mesh for the density and further k-points of its own for the field's response): 20 s on 16 vCPUs (AMD EPYC)."]}}